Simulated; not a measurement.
{"formula": "NaS3", "space_group": "P2_1/c", "property": "electric field gradients and quadrupole couplings", "method": {"name": "r²SCAN", "program": "dft", "known_error": "In our tests on 74 crystals, 83 quadrupole couplings of various elements lay typically 10% from the measured ones, and within 25% four times in five, though small ones can be far off."}, "notes": ["The gradients are for atoms at rest. Vzz is the tensor's principal value of largest size. A coupling is the size of eQVzz/h, for the isotope's tabulated quadrupole moment Q (Stone, IAEA, INDC(NDS)-0833, 2021). A site's number counts its element's sites in the structure's order."], "caution": "Some of these results are doubtful; see the notes after them.", "values": {"sites": {"Na": {"Vzz_1e21_V_per_m2": -0.41, "asymmetry": 0.44, "Vzz_axis": "towards a neighbouring S", "isotope": "23Na", "quadrupole_coupling_size_MHz": 1.02, "highest_NQR_line_MHz": 0.527}, "S1": {"Vzz_1e21_V_per_m2": 26.1, "asymmetry": 0.05, "isotope": "33S", "quadrupole_coupling_size_MHz": 43.9, "highest_NQR_line_MHz": 21.9}, "S2": {"Vzz_1e21_V_per_m2": 14.1, "asymmetry": 0.71, "isotope": "33S", "quadrupole_coupling_size_MHz": 23.6, "highest_NQR_line_MHz": 12.8}, "S3": {"Vzz_1e21_V_per_m2": 18.9, "asymmetry": 0.9, "isotope": "33S", "quadrupole_coupling_size_MHz": 31.7, "highest_NQR_line_MHz": 17.9}}}, "structure": {"cell": {"a": 5.733, "b": 12.084, "c": 5.725, "beta": 100.47}, "sites": [["Na", "4e", 0.0075, 0.1254, 0.2565], ["S", "4e", 0.0472, 0.126, 0.7624], ["S", "4e", 0.408, 0.1238, 0.8626], ["S", "4e", 0.5, 0.1013, 0.2076]], "relaxed_in": "r²SCAN", "starting_structure": "a guess, made by putting other elements into another crystal's structure, and relaxing or resizing it with learned potentials"}, "ground_state": {"method": "r²SCAN", "program": "dft", "energy_above_hull_meV_per_atom": 2, "magnetic_order": "none"}, "notes_on_the_results": {"notes": ["Where the asymmetry is near 1, Vzz's sign and axis say little.", "The remaining notes are on the crystal's structure and ground state.", "The crystal's relaxation began in space group Pc with 16 atoms in the primitive cell, and ended within 0.03 Å of the higher symmetry of space group P2_1/c.", "At its size, the gap in r²SCAN is typically 20 to 40% too narrow, by our tests, and can be under half the real one."]}, "run_times": {"this_property": ["r²SCAN single point with electric field gradients (16 atoms, 100 k-points): 10 s on 16 vCPUs (AMD EPYC)."]}}